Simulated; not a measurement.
{"formula": "LaTi0.875Ga0.125O3", "space_group": "Pnma", "property": "random alloy", "of": {"alloy": "LaTi1-xGaxO3", "x": 0.125}, "method": {"name": "r²SCAN+U (U = 1.4 eV on Ti) on a special quasirandom cell of 80 atoms, at 0 K and without the entropy of mixing; the gap is HSE06's without spin–orbit coupling, from that cell's highest filled level to its lowest empty one", "program": "The DFT code, and icet 4.0 for the arrangement", "known_error": "In our tests on seven magnetic oxides of Ti or V, HSE06's gap was 0.9 to 2.2 eV wider than the measured one."}, "notes": ["The gap is that of one small arrangement, whose outermost levels may lie on a few atoms, so it can differ in a larger cell.", "In our tests two codes' mixing energies differed by up to 1.3 meV per atom, which here would be 0.06 eV in the interaction parameter.", "HSE06 can hold up the moments of an open d shell, and open a false gap in a compound that is really a metal, or make a real gap far too wide.", "r²SCAN+U can choose the wrong magnetic order for an end member, or give one to a crystal that really has none.", "The cell holds only 2 Ga atoms, so it is a rough stand-in for a random alloy.", "The distances are means over each shared site's 6 nearest atoms."], "caution": "Some of these results are doubtful; see the notes after them.", "values": {"band_gap_eV": 1.98, "mixing_energy_meV_per_atom": 2.9, "interaction_parameter_eV_per_shared_site": 0.132, "formation_energy_eV_per_atom": -3.509, "net_spin_moment_μB_per_atom": 0.0, "mean_sizes_of_spin_moments_in_atomic_spheres_μB": {"Ti": 0.65}, "density_g_per_cm3": 6.3, "volume_Å3_per_atom": 12.53, "volume_above_vegards_law_percent": 0.1, "mean_nearest_neighbour_distances_Å": {"Ti–O": 2.05, "Ga–O": 2.01}}, "structure": {"cell": {"a": 5.617, "b": 7.947, "c": 5.612}, "sites": [["La", "4c", 0.0485, 0.25, 0.4924], [{"Ti": 0.875, "Ga": 0.125}, "4a", 0, 0, 0], ["O", "4c", 0.4908, 0.25, 0.5833], ["O", "8d", 0.2021, 0.5418, 0.7107]], "relaxed_in": "r²SCAN+U", "starting_structure": "one between the relaxed LaTiO3 and LaGaO3, both begun in the structure of LaTiO3, which is a measured one from the Crystallography Open Database"}, "ground_state": {"method": "r²SCAN+U", "program": "dft", "energy_above_hull_meV_per_atom": 30}, "notes_on_the_results": {"notes": ["Among measured and predicted phases the hull is of LaTiO3 (Pnma), La2Ti2O7 (P2_1), La2TiO5 (Pnma) and LaGa6 (C2/m), and lies 27 meV per atom below the end members in this structure, from which the mixing energy is taken.", "The cell's spins were started in the antiferromagnetic order that was found for LaTiO3, with its ions' orbitals filled as in the end members. No other start was tried, so a lower state may exist, and a real alloy's spins may be disordered. The mixing energy is taken from each end member's own lowest state, which for LaGaO3 has no moments.", "The search for the arrangement kept half of the Ga atoms on the sites of each direction of spin, as a random alloy has them on average.", "A U can give moments to a compound with one d electron that really has none, as it does the metal SrVO₃, and VO₂, whose ions really pair. An end member here has similarly small moments, so the alloy's values may share that doubt.", "The structure is the supercell's average, in LaTiO3's symmetry, and the atoms lie up to 0.07 Å from its sites. A learned potential took the relaxation's first steps, and DFT finished it.", "The formation energy is relative to double hcp La, Ti's fitted energy, α-Ga and O₂'s fitted energy."]}, "run_times": {"this_property": ["r²SCAN+U single point, 11 runs (20 atoms): from 8 s (72 k-points, light settings) to 18 s (90 k-points, spin-polarised, light settings) on 4 vCPUs (AMD EPYC), summing to 2.7 min.", "r²SCAN+U single point, 21 runs (spin-polarised): from 9 s (20 atoms, 72 k-points, light settings) to 26 min (80 atoms, 48 k-points) on 16 vCPUs, summing to 33 min.", "r²SCAN+U search for the lowest filling of the orbitals, 2 runs (20 atoms, 18 k-points, spin-polarised, light settings): 11 to 94 s each on 4 vCPUs (AMD EPYC).", "r²SCAN+U relaxation, 4 runs (spin-polarised): from 22 s (20 atoms, 36 k-points, 8 steps) to 7.6 min (80 atoms, 12 k-points, 7 steps) on 16 vCPUs, summing to 9.3 min.", "r²SCAN+U single point with band energies, 5 runs (spin-polarised): from 21 s (20 atoms, 150 k-points, bands at 43 k-points) to 39 min (80 atoms, 48 k-points, bands at 80 k-points) on 16 vCPUs, summing to 62 min.", "The learned potential PET-MAD, first guess at the structure, which DFT may not use (20 atoms): 12 s on 4 vCPUs (AMD EPYC).", "r²SCAN single point, 3 runs (20 atoms): from 16 s (36 k-points, spin-polarised) to 16 s (150 k-points) on 4 vCPUs (AMD EPYC), summing to 48 s.", "r²SCAN relaxation, 2 runs (20 atoms, 36 k-points): 16 s (5 steps) and 17 s (6 steps) on 4 vCPUs (AMD EPYC).", "r²SCAN single point with band energies, 2 runs (20 atoms, 150 k-points): 7 s (bands at 19 k-points) and 10 s (bands at 71 k-points) on 16 vCPUs (AMD EPYC).", "The learned potential PET-OMat, relaxations of the shaken end members, with the choice of their supercell (80 atoms): 45 s on 4 vCPUs (AMD EPYC).", "icet and the learned potential PET-OMat, search for a special quasirandom structure, and its relaxation to start DFT from, 2 runs (80 atoms): 32 to 38 s each on 4 vCPUs (AMD EPYC).", "HSE06 single point with band energies (80 atoms, 8 k-points, bands at 2 k-points, spin-polarised): 10 min on 32 vCPUs (Intel Xeon).", "Together these used 34 vCPU-hours.", "Its runs, timed or not, include those on its pure end members."]}}